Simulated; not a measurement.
{"formula": "Fe3V2P6O24Te", "space_group": "P1", "property": "band gap", "method": {"name": "HSE06, without phonons or spin–orbit coupling, but for the values that name the coupling", "program": "dft", "known_error": "In our tests on 44 magnetic insulators of 3d metals, HSE06 missed the measured gap, mostly an edge of absorption, by 0.7 eV on average, and was usually too wide."}, "notes": ["Whether the gap is direct is judged in the zone of the magnetic cell, which is twice as large as the crystal's primitive cell and folds its bands.", "HSE06 can hold up moments and open a false gap in a compound that is really a metal, as many with one d electron or a mixed valence are.", "That is with the moments along c, and is only an estimate, since a magnet's band edges may be other states in the two methods.", "The remaining notes are on the crystal's structure and ground state.", "r²SCAN+U can choose the wrong magnetic order, or give one to a crystal that really has none.", "With a U, an order of the d orbitals can distort a crystal far more than it really does."], "caution": "The crystal's structure or ground state is in some doubt; see the notes after the results.", "structure": {"cell": {"a": 8.344, "b": 8.354, "c": 8.39, "alpha": 62.43, "beta": 62.47, "gamma": 62.59}, "sites": [["Fe", "1a", 0, 0, 0], ["Fe", "1a", 0.2081, 0.2082, 0.2054], ["Fe", "1a", 0.507, 0.5088, 0.5078], ["V", "1a", 0.3565, 0.3575, 0.3556], ["V", "1a", 0.857, 0.8583, 0.8544], ["P", "1a", 0.1086, 0.8036, 0.3995], ["P", "1a", 0.3005, 0.6074, 0.9238], ["P", "1a", 0.3994, 0.1102, 0.8009], ["P", "1a", 0.6066, 0.9247, 0.2982], ["P", "1a", 0.802, 0.4001, 0.1076], ["P", "1a", 0.9243, 0.3019, 0.6054], ["O", "1a", 0.0475, 0.8367, 0.2403], ["O", "1a", 0.1059, 0.7604, 0.917], ["O", "1a", 0.1208, 0.2773, 0.4489], ["O", "1a", 0.1682, 0.9646, 0.3663], ["O", "1a", 0.241, 0.0476, 0.8321], ["O", "1a", 0.2638, 0.6071, 0.4276], ["O", "1a", 0.2743, 0.4491, 0.1172], ["O", "1a", 0.364, 0.1695, 0.9619], ["O", "1a", 0.3824, 0.5359, 0.7568], ["O", "1a", 0.427, 0.2669, 0.6057], ["O", "1a", 0.435, 0.6833, 0.9253], ["O", "1a", 0.45, 0.1198, 0.2717], ["O", "1a", 0.5336, 0.7587, 0.375], ["O", "1a", 0.6005, 0.9448, 0.7879], ["O", "1a", 0.6045, 0.4263, 0.2631], ["O", "1a", 0.6814, 0.9228, 0.4347], ["O", "1a", 0.7597, 0.3812, 0.5305], ["O", "1a", 0.7614, 0.9183, 0.1047], ["O", "1a", 0.7897, 0.6016, 0.9427], ["O", "1a", 0.8351, 0.242, 0.0446], ["O", "1a", 0.9179, 0.1064, 0.7575], ["O", "1a", 0.922, 0.4368, 0.6823], ["O", "1a", 0.9419, 0.7911, 0.5993], ["O", "1a", 0.9619, 0.3647, 0.1694], ["Te", "1a", 0.7017, 0.7045, 0.7027]], "relaxed_in": "r²SCAN+U (U = 2.5 eV on Fe and 1 eV on V)", "starting_structure": "a calculated one from the Materials Project"}, "values": {"band_gap_eV": 0.65, "gap_type": "direct", "least_direct_gap_eV": 0.65, "band_gap_with_spin_orbit_eV": 0.65, "sizes_of_the_largest_moments_within_atomic_spheres_μB": {"Fe": 4.05, "V": 2.17}}, "ground_state": {"method": "r²SCAN+U", "program": "dft", "energy_above_hull_meV_per_atom": 77, "band_gap_eV": 0.06, "band_gap_with_spin_orbit_eV": 0.06, "magnetic_order": "antiferromagnetic", "kind_of_order_is_decided_in_this_method": false}, "notes_on_the_results": {"notes": ["Spin–orbit coupling doesn't change the gap in r²SCAN+U on this structure, and so is taken not to change HSE06's.", "The coupling changes the ground state's gap by at most a third, and on average narrows its direct gaps by under a third of the least one, so the bands are taken not to be inverted by it.", "The remaining notes are on the crystal's structure and ground state.", "The crystal's structure is within 0.1 Å of space group R3.", "The crystal's relaxation began in space group R3 with 36 atoms in the primitive cell, and didn't keep that symmetry.", "The magnetic order is undecided, since the lowest states are too close to rank with confidence.", "The ground state's band edges weren't searched for again with spin–orbit coupling, so its gap with that may be too wide."]}, "run_times": {"this_property": ["HSE06 single point with band energies, 3 runs (72 atoms, 6 k-points, spin-polarised): from 4.1 min (bands at 6 k-points) to 7.2 min (bands at 7 k-points) on 32 vCPUs (AMD EPYC), summing to 16 min.", "PBEsol+U single point, 2 runs (72 atoms, 4 k-points, spin-polarised): 14 to 17 s each on 16 vCPUs (AMD EPYC).", "PBEsol+U search for the lowest filling of the orbitals (72 atoms, 4 k-points, spin-polarised, light settings): 8.1 min on 16 vCPUs (AMD EPYC).", "Together these used 11 vCPU-hours."]}}